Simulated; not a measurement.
{"formula": "CaNiPt3O8", "space_group": "R-3m", "property": "phonon spectrum", "method": {"name": "harmonic phonons by finite displacements in r²SCAN+U", "program": "The DFT code for the forces and phonopy 4.13 for the interpolation, with our own scripts for the force constants and sums", "known_error": "In our tests of r²SCAN on magnetic insulators, mostly with a U, the highest optical frequency at Γ, without any longitudinal shift, was typically 1% from the measured one and at worst 35% (17 crystals), and the entropy, which lacks the spins' part, up to 22% too low (4)."}, "notes": ["The force constants are from frozen waves at 6 distinct wavevectors, on a superlattice that is at least 12 Å across.", "Its magnetic state has less symmetry than its space group, as has any distortion that comes with it, which can split modes, and where it makes two kinds of one named point, the softer is listed.", "The LO–TO splitting is from Born charges and ε∞ found by perturbation theory with PBEsol+U, on the crystal as relaxed in PBEsol+U, with a U of 6.2 eV on Ni, so the longitudinal modes and the highest frequency are less sure than the rest.", "The optical frequencies at Γ are without the shift of the longitudinal modes.", "The sums over the modes are given whether or not the crystal survives to each temperature, and leave out anharmonicity, thermal expansion and the spins' part.", "An instability between the calculated wavevectors could be missed, as could a weak one to a uniform strain.", "The Debye temperature is that of a Debye spectrum with the same mean frequency, and can lie far from the usual one, which rests on the sound waves.", "The dispersion's lines are in the reciprocal axes of the conventional cell, and run from Γ up to the wave that doubles the primitive cell. A point with * is interpolated, which is least sure for the lowest branches, and can make a real mode imaginary. At ζ = 0 the longitudinal modes have their shift for that direction. The moments make some equivalent directions unlike. Each line is only one of those, and its indices don't say which.", "Wavevectors q are in the reciprocal axes of the conventional cell.", "The values leave out spin–orbit coupling.", "The remaining notes are on the crystal's structure and ground state.", "In our tests on oxides of divalent Mn or Ni, the gap in r²SCAN with a U was mostly too narrow, by up to 1.8 eV.", "r²SCAN+U can choose the wrong magnetic order, or give one to a crystal that really has none."], "values": {"has_imaginary_modes": false, "highest_frequency_cm-1": 633, "optical_frequencies_at_gamma_cm-1": [128, 128, 157, 162, 170, 170, 206, 206, 227, 273, 273, 306, 316, 316, 431, 456, 467, 467, 481, 508, 508, 515, 517, 517, 550, 550, 550, 556, 556, 560, 573, 573, 581, 588, 588, 593], "highest_longitudinal_frequency_at_gamma_cm-1": 633, "frequencies_at_zone_boundary_cm-1": {"q = (0, 0, 3/2)": [37, 37, 64, 151, 151, 153, 153, 161, 162, 205, 205, 273, 273, 277, 296, 313, 313, 456, 458, 472, 472, 489, 509, 509, 513, 519, 519, 550, 550, 550, 556, 556, 561, 570, 570, 586, 586, 590, 607], "q = (0, 1/2, 1)": [62, 83, 101, 117, 132, 140, 161, 164, 184, 187, 199, 220, 252, 269, 269, 336, 375, 426, 427, 441, 486, 492, 496, 521, 521, 525, 532, 537, 541, 559, 561, 562, 571, 576, 576, 587, 604, 608, 625], "q = (1/2, 0, 1/2)": [63, 92, 94, 118, 131, 150, 155, 166, 168, 197, 199, 228, 230, 250, 279, 342, 370, 419, 432, 456, 479, 493, 494, 517, 519, 526, 530, 534, 548, 554, 563, 564, 572, 575, 575, 596, 604, 616, 630]}, "dispersion_cm-1": {"(ζ, 0, 0)": {"ζ = 0": [0, 0, 0, 128, 131, 157, 162, 170, 174, 206, 206, 227, 273, 277, 306, 316, 316, 431, 456, 467, 471, 481, 508, 508, 515, 517, 526, 550, 550, 550, 556, 560, 573, 573, 581, 588, 588, 593, 633], "ζ = 3/4*": [47, 61, 93, 128, 132, 140, 151, 169, 174, 200, 211, 240, 260, 261, 290, 327, 337, 436, 456, 457, 468, 487, 499, 511, 515, 538, 539, 541, 541, 546, 558, 561, 573, 577, 580, 590, 597, 597, 614], "ζ = 3/2": [62, 83, 101, 117, 132, 140, 161, 164, 184, 187, 199, 220, 252, 269, 269, 336, 375, 426, 427, 441, 486, 492, 496, 521, 521, 525, 532, 537, 541, 559, 561, 562, 571, 576, 576, 587, 604, 608, 625]}, "(ζ, ζ, 0)": {"ζ = 0": [0, 0, 0, 128, 131, 157, 162, 170, 174, 206, 206, 227, 273, 277, 306, 316, 316, 431, 456, 467, 471, 481, 508, 508, 515, 517, 526, 550, 550, 550, 556, 560, 573, 573, 581, 588, 588, 593, 633], "ζ = 1/3*": [70, 82, 96, 128, 133, 145, 159, 162, 179, 179, 205, 226, 252, 252, 261, 340, 399, 401, 423, 450, 485, 496, 502, 506, 530, 532, 540, 545, 547, 552, 554, 559, 572, 573, 575, 586, 608, 610, 626], "ζ = 1/2": [62, 83, 101, 117, 132, 140, 161, 164, 184, 187, 199, 220, 252, 269, 269, 336, 375, 426, 427, 441, 486, 492, 496, 521, 521, 525, 532, 537, 541, 559, 561, 562, 571, 576, 576, 587, 604, 608, 625]}, "(0, 0, ζ)": {"ζ = 0": [0, 0, 0, 128, 128, 159, 162, 170, 170, 206, 206, 260, 273, 273, 316, 316, 318, 456, 457, 467, 467, 481, 508, 508, 515, 517, 517, 550, 550, 550, 556, 556, 560, 573, 573, 588, 588, 592, 604], "ζ = 3/4*": [26, 26, 46, 135, 135, 160, 162, 166, 166, 205, 205, 266, 273, 273, 309, 314, 314, 455, 458, 470, 470, 486, 508, 508, 514, 518, 518, 550, 550, 550, 556, 556, 561, 571, 571, 587, 587, 591, 606], "ζ = 3/2": [37, 37, 64, 151, 151, 153, 153, 161, 162, 205, 205, 273, 273, 277, 296, 313, 313, 456, 458, 472, 472, 489, 509, 509, 513, 519, 519, 550, 550, 550, 556, 556, 561, 570, 570, 586, 586, 590, 607]}}, "density_of_states": {"bin_width_cm-1": 40, "percent_of_modes": [1, 3, 5, 8, 8, 6, 6, 2, 3, 1, 4, 6, 10, 16, 15, 6]}, "mean_frequency_cm-1": 385, "mean_frequency_by_element_cm-1": {"Ca": 193, "Ni": 214, "Pt": 203, "O": 498}, "debye_temperature_of_the_mean_frequency_K": 738, "widest_gap_cm-1": 0, "zero_point_energy_meV_per_atom": 71.6, "vibrational_free_energy_meV_per_atom": {"50 K": 71, "100 K": 70, "200 K": 62, "298 K": 47, "600 K": -34, "1000 K": -195}, "vibrational_entropy_J_per_K_mol_atoms": {"50 K": 1.3, "100 K": 4.4, "200 K": 11.3, "298 K": 17.8, "600 K": 32.5, "1000 K": 44.5}, "isochoric_heat_capacity_J_per_K_mol_atoms": {"50 K": 2.6, "100 K": 6.6, "200 K": 13.8, "298 K": 18.3, "600 K": 22.9, "1000 K": 24.2}, "isochoric_specific_heat_at_298_K_J_per_g_K": 0.293, "mean_on_site_force_constant_N_per_m": {"Ca": 102, "Ni": 177, "Pt": 707, "O": 246}, "rms_displacement_along_one_axis_at_298_K_Å": {"Ca": 0.098, "Ni": 0.083, "Pt": 0.072, "O": 0.086}, "rms_displacement_along_one_axis_at_0_K_Å": {"Ca": 0.05, "Ni": 0.04, "Pt": 0.026, "O": 0.05}, "rms_displacement_by_axis_at_298_K_Å": {"Ca": {"c": 0.098, "perpendicular to c": 0.099}, "Ni": {"c": 0.112, "perpendicular to c": 0.063}, "Pt": {"c": 0.101, "perpendicular to c": 0.051}, "O": {"c": 0.108, "perpendicular to c": 0.072}}}, "structure": {"cell": {"a": 6.175, "c": 16.237}, "sites": [["Ca", "3a", 0, 0, 0], ["Ni", "3b", 0, 0, 0.5], ["Pt", "9d", 0.5, 0, 0.5], ["O", "6c", 0, 0, 0.2259], ["O", "18h", 0.1607, 0.8393, 0.1036]], "relaxed_in": "r²SCAN+U (U = 2.4 eV on Ni)", "starting_structure": "a calculated one, made by putting other elements into a structure from the Materials Project or the Crystallography Open Database and relaxing it with the learned potential PET-OMat"}, "ground_state": {"method": "r²SCAN+U", "program": "dft", "energy_above_hull_meV_per_atom": 13, "magnetic_order": "antiferromagnetic"}, "notes_on_the_results": {"notes": ["The zone's boundary is listed only where a wave doubles the cell. The softest mode there has 78% of its kinetic energy on Pt and 15% on O, and moves the atoms mostly perpendicular to c.", "The spectrum has no gap wider than 6 cm⁻¹.", "The forces are those of its calculated antiferromagnetic order at 0 K."]}, "run_times": {"this_property": ["r²SCAN+U single point, 114 runs (spin-polarised): from 36 s (26 atoms, 64 k-points) to 2.4 min (52 atoms, 32 k-points) on 16 vCPUs, summing to 2.5 h.", "PBEsol+U single point (26 atoms, 30 k-points, spin-polarised): 27 s on 4 vCPUs (AMD EPYC).", "PBEsol+U single point (26 atoms, 108 k-points, spin-polarised): 20 s on 16 vCPUs (AMD EPYC).", "PBEsol+U relaxation (26 atoms, 30 k-points, spin-polarised, 5 steps): 15 s on 16 vCPUs (AMD EPYC).", "PBEsol+U single point with band energies, 3 runs (26 atoms, 108 k-points, spin-polarised): from 23 s (bands at 59 k-points) to 36 s (bands at 63 k-points) on 16 vCPUs (AMD EPYC), summing to 92 s.", "PBEsol+U DFPT permittivity and Born charges with their ground state (26 atoms, 64 k-points, further k-points of its own for the field's response, spin-polarised): 2.9 min on 16 vCPUs (AMD EPYC).", "phonopy, phonon spectrum and thermal properties from given force constants (13 atoms): 6 s on 4 vCPUs (AMD EPYC).", "phonopy, phonon density of states from given force constants (13 atoms): 3 s on 4 vCPUs (AMD EPYC).", "phonopy, phonon dispersion from given force constants (13 atoms): 1 s on 4 vCPUs (AMD EPYC).", "Together these used 41 vCPU-hours."]}}